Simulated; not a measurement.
{"material": "amorphous SiO₂/largely crystalline HfO₂ with an oxide layer of 50% B and 50% Sc, at 10.9×10¹⁴ cations/cm²", "family": "thinner and thicker dipole layers between amorphous silica and largely crystalline hafnia", "design": {"dopant": "Sc", "codopant": "B", "share": 50, "cations": 12}, "added_cations_1e14_per_cm2": {"B": 5.44, "Sc": 5.44}, "method": "Learned potentials made this structure. NEP89 quenched the two films, and PET-MAD relaxed them, and then, with every mass set to 25 u, melted the middle of the stack at 5000 K, held it at 3200 K for 4.5 ps, cooled it to 1400 K in 9 ps and then to 100 K, and relaxed it. r²SCAN at 500 eV (PAW, Γ point, dipole correction) then relaxed it for up to 12 steps, towards 0.12 eV/Å. Atoms tagged 0 stayed where the potentials put them, and those tagged 2 moved as one body. The undoped stacks' and crystalline oxides' values were calculated beforehand in the DFT code, with the same PAW files. A threshold shift is the vacuum step of a blank, which is the same stack with a layer of HfO₂, less this stack's. The blank's layer has as many cations as this one. What HSE06 adds to the blank is taken from a blank with eight. No cell was tested for whether bonds still join the silica to the hafnia.", "check_against_measurements": "At this dose the method failed its check. With La, Al and Y, mean shifts from the blank were 0.37 V off, where predicting no shift gives 0.29, though the three came out in the measured order. From the stack with no layer, which wasn't the check's zero, they were 0.20 V off. The measured values were interpolated or scaled from other doses, and the other elements and quantities are unchecked at this one. No measured shift was compared for B. Measured with Sc alone, in other stacks: −0.05 V for a whole film of its oxide, with fixed charge taken out (Adachi et al., ECS Transactions 11(4), 157, 2007).", "limits": "There is no silicon channel, gate metal or fixed charge, and the layer was put at the interface by hand. The potentials have no explicit long-range electrostatics. PET-MAD's energies favour large dipoles more than r²SCAN's do, so it probably exaggerates differences between layers. The slab's free faces can set its gap. The melt's height is fixed by an assumed volume for each oxide, which the added thickness mostly repeats.", "note": "This is one small glass. Its step scatters from glass to glass by 0.6 to 1.2 V, depending on the layer, so only the mean of many is a prediction. A state's shares are as the DFT code divides it among the atoms, and another division would give other shares.", "zero_of_the_shifts": "The blank only adds HfO₂ to HfO₂, which should shift nothing, yet its vacuum step lies 0.41 ± 0.05 V from that of the stack with no layer, for an unknown cause. So the zero of these shifts is unsure by about that much, and those from the blank were mostly more negative than the measured ones. This layer's mean shift is negative from the blank and positive from the stack with no layer, so the calculation doesn't show which way it moves a threshold.", "threshold_shift_of_all_cells_V": {"mean": -0.246, "standard_error": 0.081, "cells": 127, "mean_from_the_stack_with_no_layer": 0.161}, "r2SCAN": {"vacuum_step_hafnia_less_silica_eV": -0.247, "slab_gap_eV": 4.129, "highest_filled_state_shares": {"O": 0.96, "Si": 0.0, "Hf": 0.04, "B": 0.0, "Sc": 0.0}, "lowest_empty_state_shares": {"O": 0.25, "Si": 0.01, "Hf": 0.09, "B": 0.02, "Sc": 0.63}, "threshold_shift_V": -1.698, "largest_force_left_eV_per_angstrom": 0.088, "dopants": {"B": {"effective_coordination_number": 2.95, "oxygen_bond_angstrom": 1.37, "share_of_its_oxygens_on_Si": 0.24, "share_of_its_oxygens_on_Hf": 0.47}, "Sc": {"effective_coordination_number": 4.54, "oxygen_bond_angstrom": 2.076, "share_of_its_oxygens_on_Si": 0.14, "share_of_its_oxygens_on_Hf": 0.67}}, "Si_O_Si_bridges": 44, "oxygens_on_one_Si": 8, "O_O_bonds": 0}, "structure_from_the_learned_potentials": {"cell_angstrom": [10.5, 10.5, 29.0], "elements": "O O O O O Si Si O O O O O O O Si O O Si O O O Si Si Si Si O O Si O O O Si O Si O O O O O O O Si O O O Si O Si O O Si Si O O Si O Si O O Si Si O O O Si O Si O O Si O Si Hf Hf Hf Hf Hf O O O O Hf O O Hf O Hf Hf Hf O O O O Hf O Hf O O O O O O O O O O O O O O O Hf Hf O Hf O Hf O O O Hf O Hf O O O O Hf O Hf O Hf Hf Hf O O O O O O O O O Hf O B Sc Sc O O O O O B O B O Sc O O B O O O O Sc O O B B O Sc O Sc", "tags": "111011110011111000011110100010110000011011011000010000010010110001100001212121212122212122111222111222212211211212212212111122111111212212212211111111111111111111111111111111", "positions_angstrom": [[0.919, 8.975, 12.369], [2.015, 7.745, 10.348], [2.127, 4.555, 9.849], [6.349, 4.383, 5.551], [6.875, 9.04, 9.02], [0.548, 8.03, 11.103], [1.668, 3.649, 11.128], [5.714, 5.452, 11.534], [3.03, 7.819, 5.903], [0.044, 4.913, 8.281], [0.356, 0.556, 9.207], [6.62, 1.689, 12.142], [5.242, 10.297, 10.95], [8.245, 6.239, 10.674], [1.876, 1.01, 9.554], [4.617, 9.996, 6.072], [5.6, 1.878, 5.557], [1.66, 4.864, 8.338], [2.139, 3.711, 7.305], [7.832, 10.067, 11.261], [6.29, 7.914, 11.275], [5.231, 1.398, 11.41], [2.444, 8.814, 9.185], [7.954, 4.515, 5.815], [6.602, 6.418, 10.662], [3.749, 8.804, 8.252], [10.024, 2.492, 7.237], [2.183, 3.877, 5.684], [4.978, 2.343, 10.12], [4.959, 3.397, 7.63], [9.44, 8.082, 15.507], [9.208, 3.202, 11.323], [3.728, 3.622, 5.255], [8.817, 10.15, 5.951], [9.662, 0.844, 5.22], [1.021, 2.878, 5.089], [1.15, 9.013, 8.25], [5.839, 9.94, 18.818], [6.311, 6.471, 9.06], [2.187, 6.271, 7.742], [0.142, 3.905, 11.574], [3.488, 2.902, 13.412], [5.723, 0.973, 8.03], [9.917, 8.669, 10.056], [2.583, 10.137, 10.195], [6.803, 7.678, 8.102], [1.872, 5.429, 5.276], [10.202, 9.527, 8.734], [5.679, 7.827, 6.933], [2.629, 3.859, 12.38], [5.149, 3.364, 6.003], [10.038, 2.383, 5.609], [9.385, 9.998, 7.452], [8.171, 4.303, 7.431], [5.798, 0.552, 6.448], [3.066, 1.503, 8.503], [9.48, 3.697, 8.179], [8.848, 3.365, 5.069], [9.218, 1.668, 11.881], [4.233, 8.568, 6.738], [6.556, 9.339, 10.6], [9.016, 3.225, 9.685], [7.244, 10.468, 6.068], [8.555, 5.945, 5.299], [9.135, 7.288, 6.018], [4.037, 1.585, 12.486], [4.625, 2.078, 8.567], [8.223, 7.359, 7.377], [0.26, 7.228, 6.196], [1.817, 6.752, 6.231], [8.934, 8.699, 5.216], [7.95, 0.776, 12.34], [1.19, 1.179, 23.495], [7.838, 3.143, 18.218], [3.784, 2.929, 22.41], [0.526, 8.531, 19.779], [9.033, 6.429, 22.387], [1.006, 2.506, 16.575], [2.668, 4.678, 22.114], [9.988, 5.711, 15.716], [7.913, 4.68, 22.102], [2.229, 0.928, 16.009], [5.155, 2.933, 23.883], [7.597, 9.923, 23.92], [6.449, 1.177, 23.506], [1.088, 2.574, 19.781], [3.785, 6.431, 22.407], [0.126, 4.444, 19.839], [9.031, 9.929, 22.386], [2.342, 2.927, 23.931], [10.057, 7.843, 18.284], [4.196, 6.259, 20.116], [9.082, 2.986, 20.236], [6.45, 4.679, 23.503], [10.4, 2.929, 23.862], [1.194, 4.676, 23.497], [5.99, 2.548, 18.716], [7.873, 8.902, 17.927], [2.467, 7.689, 16.123], [5.195, 1.185, 21.924], [5.195, 8.179, 21.923], [7.598, 6.429, 23.918], [2.34, 6.429, 23.924], [0.507, 10.267, 15.969], [7.914, 8.178, 22.099], [10.442, 1.182, 21.905], [3.622, 10.045, 20.304], [9.582, 4.39, 18.109], [10.442, 8.183, 21.907], [5.06, 6.681, 15.241], [7.191, 0.239, 16.081], [6.451, 8.176, 23.502], [4.32, 8.601, 15.132], [7.598, 2.93, 23.92], [1.194, 8.18, 23.494], [7.084, 5.028, 19.019], [3.783, 9.932, 22.406], [5.154, 9.932, 23.878], [9.483, 6.264, 20.229], [2.339, 9.93, 23.927], [3.089, 6.409, 17.783], [4.011, 7.952, 13.159], [10.01, 1.147, 19.741], [6.628, 7.843, 19.507], [10.401, 6.43, 23.861], [5.154, 6.431, 23.883], [7.256, 3.563, 16.455], [4.462, 8.292, 19.674], [4.148, 10.386, 16.212], [0.625, 4.387, 16.726], [4.522, 3.96, 13.994], [5.159, 4.421, 19.565], [9.031, 2.93, 22.387], [2.76, 1.347, 19.692], [2.666, 1.181, 22.112], [10.442, 4.677, 21.909], [4.483, 7.865, 17.756], [2.669, 8.183, 22.113], [5.192, 4.684, 21.924], [1.13, 10.464, 19.295], [10.398, 9.935, 23.86], [7.913, 1.178, 22.108], [9.332, 9.85, 20.305], [8.256, 6.827, 18.668], [8.907, 1.271, 18.065], [9.115, 6.32, 11.722], [9.06, 10.024, 16.717], [0.751, 8.703, 14.556], [2.642, 2.131, 14.522], [6.887, 5.104, 14.072], [8.7, 6.088, 12.993], [10.422, 6.636, 11.519], [2.268, 5.405, 15.979], [6.807, 8.996, 18.731], [1.779, 2.093, 10.713], [7.867, 4.99, 13.146], [8.014, 0.236, 13.866], [3.007, 9.417, 12.428], [5.983, 9.533, 14.398], [7.965, 6.493, 16.641], [2.035, 6.61, 15.323], [8.109, 3.927, 12.286], [3.328, 1.461, 17.84], [2.312, 7.765, 19.25], [4.572, 5.003, 17.745], [4.98, 5.8, 13.362], [1.516, 5.108, 18.486], [1.458, 6.875, 14.168], [9.163, 6.776, 15.885], [6.996, 10.328, 14.778], [3.804, 3.003, 20.282], [6.34, 5.256, 16.076], [2.583, 9.79, 14.315], [5.371, 0.865, 17.46]]}, "structure_after_r2SCAN": {"cell_angstrom": [10.5, 10.5, 29.0], "elements": "O O O O O Si Si O O O O O O O Si O O Si O O O Si Si Si Si O O Si O O O Si O Si O O O O O O O Si O O O Si O Si O O Si Si O O Si O Si O O Si Si O O O Si O Si O O Si O Si Hf Hf Hf Hf Hf O O O O Hf O O Hf O Hf Hf Hf O O O O Hf O Hf O O O O O O O O O O O O O O O Hf Hf O Hf O Hf O O O Hf O Hf O O O O Hf O Hf O Hf Hf Hf O O O O O O O O O Hf O B Sc Sc O O O O O B O B O Sc O O B O O O O Sc O O B B O Sc O Sc", "tags": "111011110011111000011110100010110000011011011000010000010010110001100001212121212122212122111222111222212211211212212212111122111111212212212211111111111111111111111111111111", "positions_angstrom": [[0.935, 8.899, 12.31], [2.045, 7.713, 10.309], [2.145, 4.553, 9.842], [6.349, 4.383, 5.551], [6.898, 9.032, 9.0], [0.561, 7.969, 11.052], [1.73, 3.638, 11.131], [5.724, 5.353, 11.416], [3.03, 7.819, 5.903], [0.044, 4.913, 8.281], [0.366, 0.549, 9.214], [6.683, 1.614, 12.097], [5.293, 10.225, 10.917], [8.261, 6.142, 10.544], [1.894, 0.997, 9.551], [4.617, 9.996, 6.072], [5.6, 1.878, 5.557], [1.66, 4.864, 8.338], [2.139, 3.711, 7.305], [7.896, 10.015, 11.208], [6.377, 7.837, 11.238], [5.288, 1.323, 11.375], [2.445, 8.806, 9.172], [7.954, 4.515, 5.815], [6.622, 6.344, 10.593], [3.749, 8.804, 8.252], [10.024, 2.492, 7.237], [2.183, 3.877, 5.684], [5.018, 2.302, 10.113], [4.959, 3.397, 7.63], [9.516, 7.919, 15.218], [9.284, 3.139, 11.304], [3.728, 3.622, 5.255], [8.817, 10.15, 5.951], [9.662, 0.844, 5.22], [1.021, 2.878, 5.089], [1.15, 9.013, 8.25], [6.076, 9.66, 18.507], [6.284, 6.454, 9.007], [2.187, 6.271, 7.742], [0.205, 3.854, 11.594], [3.562, 2.789, 13.36], [5.723, 0.973, 8.03], [9.92, 8.638, 10.03], [2.597, 10.122, 10.177], [6.803, 7.678, 8.102], [1.872, 5.429, 5.276], [10.202, 9.527, 8.734], [5.679, 7.827, 6.933], [2.752, 3.83, 12.345], [5.149, 3.364, 6.003], [10.038, 2.383, 5.609], [9.385, 9.998, 7.452], [8.171, 4.303, 7.431], [5.798, 0.552, 6.448], [3.074, 1.497, 8.488], [9.48, 3.697, 8.179], [8.848, 3.365, 5.069], [9.293, 1.605, 11.863], [4.233, 8.568, 6.738], [6.61, 9.275, 10.591], [9.074, 3.174, 9.672], [7.244, 10.468, 6.068], [8.555, 5.945, 5.299], [9.135, 7.288, 6.018], [4.087, 1.495, 12.424], [4.63, 2.074, 8.567], [8.223, 7.359, 7.377], [0.26, 7.228, 6.196], [1.817, 6.752, 6.231], [8.934, 8.699, 5.216], [8.019, 0.712, 12.294], [1.452, 0.9, 23.15], [8.035, 2.918, 17.893], [4.047, 2.65, 22.065], [0.752, 8.266, 19.421], [9.295, 6.15, 22.042], [1.022, 2.315, 16.385], [2.93, 4.398, 21.77], [10.085, 5.549, 15.39], [8.175, 4.401, 21.758], [2.294, 0.751, 15.853], [5.418, 2.654, 23.539], [7.86, 9.644, 23.575], [6.712, 0.898, 23.162], [1.282, 2.324, 19.49], [4.048, 6.152, 22.063], [0.326, 4.19, 19.51], [9.293, 9.65, 22.041], [2.604, 2.647, 23.586], [10.327, 7.464, 17.971], [4.42, 6.007, 19.775], [9.296, 2.729, 19.874], [6.712, 4.4, 23.159], [10.662, 2.649, 23.517], [1.456, 4.397, 23.152], [6.198, 2.316, 18.401], [8.178, 8.706, 17.669], [2.46, 7.472, 15.825], [5.457, 0.906, 21.58], [5.457, 7.9, 21.578], [7.861, 6.15, 23.573], [2.602, 6.15, 23.579], [0.575, 10.091, 15.765], [8.176, 7.899, 21.754], [10.704, 0.903, 21.56], [3.84, 9.782, 19.945], [9.706, 4.289, 17.809], [10.705, 7.904, 21.562], [5.042, 6.448, 15.106], [7.108, 0.087, 15.925], [6.714, 7.897, 23.157], [4.383, 8.406, 15.044], [7.86, 2.651, 23.575], [1.456, 7.901, 23.15], [7.252, 4.772, 18.688], [4.045, 9.653, 22.062], [5.416, 9.653, 23.534], [9.683, 5.98, 19.933], [2.601, 9.65, 23.583], [3.254, 6.146, 17.413], [4.068, 7.754, 13.032], [10.222, 0.884, 19.388], [6.832, 7.532, 19.094], [10.663, 6.151, 23.516], [5.416, 6.151, 23.538], [7.456, 3.373, 16.143], [4.676, 8.041, 19.307], [4.204, 10.164, 16.08], [0.718, 4.21, 16.399], [4.647, 3.763, 13.977], [5.356, 4.172, 19.263], [9.293, 2.651, 22.042], [2.93, 1.102, 19.413], [2.929, 0.902, 21.767], [10.704, 4.398, 21.564], [4.606, 7.682, 17.358], [2.931, 7.904, 21.769], [5.455, 4.404, 21.579], [1.34, 10.218, 18.889], [10.66, 9.656, 23.516], [8.176, 0.899, 21.764], [9.586, 9.579, 19.955], [8.503, 6.529, 18.336], [9.086, 1.047, 17.725], [9.138, 6.246, 11.583], [9.108, 9.934, 16.365], [0.865, 8.495, 14.432], [2.646, 2.008, 14.394], [6.897, 5.052, 13.909], [8.72, 6.042, 12.855], [10.447, 6.548, 11.362], [2.377, 5.177, 15.618], [7.057, 8.733, 18.409], [1.82, 2.086, 10.698], [7.897, 4.943, 13.026], [8.064, 0.125, 13.805], [3.093, 9.244, 12.336], [5.997, 9.39, 14.162], [8.065, 6.313, 16.327], [2.104, 6.381, 14.982], [8.158, 3.859, 12.209], [3.453, 1.353, 17.572], [2.539, 7.497, 18.907], [4.744, 4.751, 17.424], [4.944, 5.634, 13.246], [1.695, 4.858, 18.133], [1.557, 6.665, 13.824], [9.245, 6.605, 15.57], [6.963, 10.19, 14.614], [4.039, 2.727, 19.961], [6.405, 5.022, 15.901], [2.686, 9.648, 14.185], [5.504, 0.653, 17.247]]}, "run_times": ["melt and quench of 2 cells with the learned potential PET-MAD, 64 runs (174 atoms): 3,039 to 5,379 s each on 4 vCPUs (AMD EPYC).", "r²SCAN relaxation, 127 runs (174 atoms): 98 to 826 s each on 16 vCPUs (AMD EPYC, Intel Xeon).", "HSE06 single point, 4 runs (174 atoms): 584 to 919 s each on 16 vCPUs (AMD EPYC, Intel Xeon)."]}